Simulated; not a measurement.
{"film": "amorphous In–Zn oxide (In:Zn = 2:1)", "defect": "an oxygen vacancy", "series": "Oxygen vacancies in amorphous In–Zn oxide (In:Zn = 2:1), from site to site", "method": "Plane-wave PAW DFT in our DFT code, at the one k-point (¼, ¼, ¼) and at the film's own fixed lattice. r²SCAN found the structures, with the middle of a smooth cutoff at 330 eV in the searches and then at 540 eV. HSE06, DD-PBE0 and HISS are single points at those structures, at 510 eV. DD-PBE0 has 1/ε∞ = 0.246 of exact exchange, by the film's calculated ε∞, and HISS is a double range-separated hybrid. An even number of electrons was relaxed without spin, and then tested for a lower magnetic state in r²SCAN, but in the hybrids only at saddles with a narrow gap. \"HSE06, relaxed\" is no single point, but has each structure converged again in HSE06. At each charge DFT relaxed starting structures about the site, and for a full shell that stayed there a learned potential proposed more. The lowest form at the site was taken, which needn't be the lowest in the cell. Where hops were searched, it then settled, step by step, into any lower minimum that it reaches with its electrons kept, either over less than 0.2 eV or, if that minimum is no hop away, by a way no higher than its lowest hop. Values are for the settled form unless they say otherwise. A vacancy lies at that O site of the perfect film which is left over when all O are matched to those by the least movement, so it can move while trapped electrons stay on some of the same metals. An ionised one often settles at another site, and its main level then includes that move. Annealing, which wasn't done, would let an ionised one find lower sites and the glass close up further about it, and so raise its levels. A formation energy has the Fermi level at the conduction edge, counts O from ½O₂ and H from ½H₂ at rest, and has Kumagai and Oba's correction for a charge's images. A level (q/q′) is the Fermi level at which those charges tie. Levels are counted from the same method's conduction edge in the perfect cell, with its atoms at rest, so a negative one is in the gap and a positive one in the band. That edge is at Γ, from a 2×2×2 mesh. Electrons that spread over more than a quarter of the atoms are the band's, and give no value. Atoms' shares and charges, lengths and harmonic wavenumbers are r²SCAN's. A free energy adds the ideal gas and three modes for each atom that comes or goes, and no other change in the film's vibrations or edges. To see whether the glass itself had relaxed, each full shell's form was undone, with any missing O put back in the best of up to 25 holes. A form one hop away wasn't, and may include such a gain. It's the end of one of the lowest few hops, and others may end lower. In, Ga and Zn count as bonded to O within 2.65, 2.35 and 2.5 Å, and to H within 2.45, 2.2 and 2.25. A bond to O is broken or made if it passes that by 0.15 Å on both sides. Coordinates are in Å from the O, the vacant site, the H or the middle of two H.", "film's_making": "The film is modelled by 8 cubic, periodic and stoichiometric cells of 168 atoms, with no surface and no hydrogen of their own. A learned potential cooled each from a melt, at 30 K/ps from 1,900 to 700 K, at no pressure. Most compositions were cooled more slowly, but those like this one then tend to crystallise. r²SCAN relaxed the cells to zero pressure, though a cube keeps a shear stress of about 1 GPa, and aged them: it put a vacancy (neutral, and +2) or a proton at each O, or a hydride beside each metal atom, relaxed, undid that and relaxed again, and kept any form that was over 0.04 eV lower with no O–O or metal–metal bond. A wider search can still find lower ones. A sputtered or ALD film isn't made so, and its structure may differ.", "known_errors": "At 34 sites r²SCAN's search was repeated with twice the effort and another seed. Of their 60 forms, 49 kept their energy within 0.05 eV. Seven came out lower, by up to 0.4 eV (about 30% of r²SCAN's gap), and four higher, by up to 0.75. Forms in five compositions were relaxed again in cells eight times as large, in r²SCAN at the lower cutoff and with no new search. Some bare vacancies then gave their electrons to the band, and fell by 0.4 to 1.5 eV (30% of r²SCAN's gap or more), so the small cell can hold forms that a film wouldn't. They were all three neutral ones whose filled level lay within 0.3 eV of the conduction edge, three of 13 from there to 0.7, and seven of nine at +1 within 0.6, but none of 13 deeper forms. With electrons kept at the defect, 39 levels moved by 0.05 eV (root mean square; 4% of that gap), and 81 formation energies by 0.06, but 20 others, in which more than five atoms move over 0.5 Å, by 0.18 (15%). At the same structures, 16 r²SCAN levels differed in VASP by 0.04 eV, and 40 formation energies by 0.07 (root mean squares; 3 and 5% of the gap). From each method's conduction edge, 29 levels lay on average 0.57 eV higher in r²SCAN than in the RPA with G₀W₀'s edge, and 0.40 higher in HSE06 (19 and 14% of G₀W₀'s gap). DD-PBE0's and HISS's differed from the RPA's by 2 and 5% of it (root mean squares), though their gaps are 17% wider. Where the ionised vacancy barely stays at its site, how far it settles depends on the search. ", "lab_check": "We found no measured thermodynamic level or formation energy of this defect in an amorphous film, so those and their trends with composition are unchecked. In crystalline ZnO, each method makes the vacancy deep, with no stable +1 charge, as is observed. Its filled level's depth there was 32% (1.0 eV) less than its absorption peak's energy in HSE06, which misses our bar of 0.8 eV, and 9 to 11% less in DD-PBE0 and HISS. With no bar set, 53 neutral vacancies' filled levels in amorphous InGaZnO₄ were compared with the mean optical depths of states in two sorts of transistor, which were put down to vacancies only by comparison with DFT. On average HSE06's were 17 and 31% too shallow, DD-PBE0's 36 and 13% too deep, and HISS's within 15%. HSE06's gap of amorphous InGaZnO₄ is 21% under measured ones, and DD-PBE0's and HISS's are 8 to 9% over.", "cell": {"atoms": "In48 Zn24 O96", "side_Å": 13.08, "film's_density_g/cm³": 6.48}, "site": "cell 8, site 97 (In3), an O that was chosen at random, apart from its cell's others", "that_O_in_the_perfect_film": {"its_metals_(and_how_many_O_each_has)": "In at 2.04 Å (6 O), In at 2.05 Å (5 O), In at 2.11 Å (5 O)", "Bader_charge_e": -1.3, "electron's_potential_energy_over_the_mean_at_O_eV": 0.37, "atoms_within_3.5_Å_xyz": "O 0.00 0.00 0.00; In -0.49 1.53 1.26; In 1.38 -0.60 -1.40; In -0.54 -1.76 1.02; O 0.50 -2.67 -0.72; O -0.67 -0.47 2.71; O 2.91 -0.99 -0.08; O 1.48 1.45 2.38; O -2.51 1.80 0.69; O 0.33 3.19 0.12; O -2.64 -1.73 0.61; O -2.60 -0.07 -1.96; O 0.33 -1.12 -3.07; Zn 1.55 2.67 -1.38; O 1.99 1.15 -2.53"}, "cell's_gap_eV": {"r²SCAN": 0.83, "HSE06": 1.89, "DD-PBE0": 2.54, "HISS": 2.77, "HSE06, relaxed": 1.99}, "calculated_static_permittivity_in_the_correction": 14.2, "charges": [{"charge": "+2", "starting_structures": "29, of which 4 went to another place or bonding", "film's_change": {"furthest_move": "Zn by 1.35 Å", "move_over_0.5_Å": "1 Zn, 2 In and 6 O", "bonds_broken": "3 In–O and 3 Zn–O", "bonds_made": "6 In–O and 1 Zn–O"}, "atoms_within_3.5_Å_xyz": "In -0.50 1.39 1.37; In 1.38 -1.08 -1.50; O -0.58 -0.43 2.55; O -2.36 1.54 0.52; O -0.37 -1.44 -2.46; O 1.52 0.88 -2.31; O 0.45 -2.85 -0.39; O 2.80 -1.12 0.04; O 0.31 2.99 0.17; O 1.55 1.39 2.30; Zn 1.59 2.57 -1.38; In -1.15 -2.90 1.17; O -2.67 -0.05 -2.03; O -2.87 -1.79 0.61", "formation_energy_eV": {"r²SCAN": 2.2, "HSE06": 2.56, "DD-PBE0": 3.14, "HISS": 3.75}, "of_which_the_images'_correction_in_r²SCAN_eV": 0.25, "a_lower_form_one_hop_away": {"hop": "the vacancy moves", "barrier_in_r²SCAN_eV": 0.62, "formation_energy_eV": {"r²SCAN": 2.08, "HSE06": 2.43, "DD-PBE0": 3.01, "HISS": 3.72, "HSE06, relaxed": 2.48}}}, {"charge": "+1", "starting_structures": "4, of which 1 gave electrons to the conduction band", "trapped_electrons": {"of_the_highest_filled_level": "In with 4 O has 21% (and gains 0.38 e), In with 5 O has 12% (and gains 0.23 e)", "closest_of_those_metals": "In–In at 3.25 Å, against 3.88 in the perfect film"}, "film's_change": {"furthest_move": "Zn by 1.37 Å", "move_over_0.5_Å": "1 Zn, 3 In and 2 O", "bonds_broken": "3 In–O and 1 Zn–O", "bonds_made": "3 In–O and 1 Zn–O"}, "trapped_electrons'_Kohn–Sham_level_eV": {"r²SCAN": -0.19, "HSE06": -0.62, "DD-PBE0": -1.24, "HISS": -1.14, "HSE06, relaxed": -0.71}, "formation_energy_eV": {"r²SCAN": 2.59, "HSE06": 2.81, "DD-PBE0": 3.1, "HISS": 3.74, "HSE06, relaxed": 2.83}, "of_which_the_images'_correction_in_r²SCAN_eV": 0.06}, {"charge": "0", "starting_structures": "26, of which 3 gave electrons to the conduction band", "trapped_electrons": {"of_the_highest_filled_level": "In with 4 O has 21% (and gains 0.62 e), In with 5 O has 15% (and gains 0.44 e)", "closest_of_those_metals": "In–In at 2.88 Å, against 3.88 in the perfect film"}, "film's_change": {"furthest_move": "Zn by 1.37 Å", "move_over_0.5_Å": "1 Zn and 3 In", "bonds_broken": "2 In–O and 1 Zn–O", "bonds_made": "3 In–O and 1 Zn–O"}, "atoms_within_3.5_Å_xyz": "In 0.85 -0.40 -0.95; In -0.43 1.17 1.09; O -0.64 -0.51 2.62; O 0.30 -2.77 -0.36; O 2.68 -1.08 0.02; O 0.19 -1.25 -2.72; O -2.44 1.67 0.59; O 1.65 1.14 -2.36; O 1.55 1.39 2.34; O 0.29 3.13 0.20; O -2.62 -0.12 -2.01; In -1.23 -2.89 1.20; Zn 1.52 2.80 -1.43", "trapped_electrons'_Kohn–Sham_level_eV": {"r²SCAN": -0.14, "HSE06": -0.59, "DD-PBE0": -1.2, "HISS": -1.01}, "formation_energy_eV": {"r²SCAN": 2.75, "HSE06": 2.74, "DD-PBE0": 2.75, "HISS": 3.37}}], "level_(+2/0)_from_the_conduction_edge_eV": {"r²SCAN": 0.27, "HSE06": 0.09, "DD-PBE0": -0.2, "HISS": -0.19}, "that_level_with_the_lower_forms_one_hop_away_eV": {"r²SCAN": 0.33, "HSE06": 0.16, "DD-PBE0": -0.13, "HISS": -0.17}, "stable_charge_at_the_conduction_edge,_before_any_hop": {"r²SCAN": "+2", "HSE06": "+2", "DD-PBE0": "0", "HISS": "0"}, "those_methods_agree_on_it": false, "levels_with_every_charge_at_the_chosen_site_eV": {"(+2/+1)": {"r²SCAN": 0.39, "HSE06": 0.25, "DD-PBE0": -0.04, "HISS": -0.01}, "(+1/0)": {"r²SCAN": 0.16, "HSE06": -0.06, "DD-PBE0": -0.36, "HISS": -0.37}}, "correlation_energy_U_there,_the_second_electron's_level_less_the_first's_eV": {"r²SCAN": -0.23, "HSE06": -0.31, "DD-PBE0": -0.32, "HISS": -0.36}, "notes": ["At charge +2, relaxing in HSE06 led to another structure, with a move of 0.8 Å, so that has no value.", "At charge +2, the film doesn't go back once the defect is undone, but in r²SCAN stays 0.21 eV over where it began.", "At charge +1, in r²SCAN, the highest filled level lies over the conduction edge or within 0.6 eV of it, so in a larger cell the band may take its electrons.", "At charge 0, in r²SCAN, the highest filled level lies over the conduction edge or within 0.3 eV of it, so in a larger cell the band may take its electrons.", "At charge 0, relaxing in HSE06 led to another structure, with a move of 0.6 Å, so that has no value.", "At charge 0, the film doesn't go back once the defect is undone, but in r²SCAN stays 0.21 eV over where it began."], "note_on_the_runs": "A run of rough relaxations has up to four, with the time of all and the steps of the longest.", "run_times": ["rough r²SCAN relaxations of a search, in our DFT code, 19 runs (167 to 168 atoms): 63 to 515 s each on 4 vCPUs (AMD EPYC, Intel Xeon).", "relaxations with a learned potential, and not DFT, 2 runs (167 atoms): 4 to 7 s each on one shared H100.", "rough r²SCAN relaxations of a search, in our DFT code, 23 runs (167 to 168 atoms): 54 to 810 s each on 8 vCPUs (AMD EPYC, Intel Xeon).", "r²SCAN relaxation and single point, in our DFT code, 6 runs (167 to 168 atoms): 193 to 347 s each on 8 vCPUs (AMD EPYC, Intel Xeon).", "single points in HSE06, DD-PBE0, HISS, with the search for lower states, in our DFT code (167 atoms): 40 s on one H100.", "HSE06 relaxation and single point, in our DFT code, 4 runs (167 to 168 atoms): 20 to 56 s each on one H200.", "single points in HSE06, DD-PBE0, HISS, with the search for lower states, in our DFT code, 3 runs (167 to 168 atoms): 49 to 135 s each on one H200.", "the molecule O₂ in each method, in our DFT code (2 atoms): 246 s on 8 vCPUs (AMD EPYC).", "r²SCAN force constants by finite differences, in our DFT code (168 atoms): 273 s on 8 vCPUs (AMD EPYC).", "single points in r²SCAN, HSE06, DD-PBE0, HISS, with the search for lower states, in our DFT code (168 atoms): 125 s on one H200.", "single points in HSE06, with the search for lower states, in our DFT code (168 atoms): 38 s on one H200."]}